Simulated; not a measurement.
{"formula": "VNiGa", "space_group": "P-62m", "property": "magnetic ground state among collinear orders", "method": {"name": "r²SCAN", "program": "dft", "known_error": "On metals of V to Ni other than oxides and halides in our tests, it told rightly whether a magnet has a net moment or is an antiferromagnet in 82 of 96, made strong magnets' net moments 14% too large on average, and gave moments to 13 of 22 that have no magnetic order. Its competing phases and elements may have used any of our builds. Put on one zero, their energies agreed within 0.13 meV per atom in nine of ten, but about one magnetic run in fifty ended in another state."}, "notes": ["The moments are spins alone, and a site's is that within a sphere whose radius is about 0.4 of its atom's shortest bond.", "A label such as Ni1 counts that element's sites, in the structure's order.", "Plain r²SCAN's moments in the antiferromagnetic metals that we tested were about right where the measured ones are large, but 1 to 2 μB too high where those are about 2 μB or less. Plain r²SCAN also gives moments, small or large, to many metals that have no magnetic order."], "caution": "Some of these results are doubtful; see the notes after them.", "values": {"magnetic_order": "antiferromagnetic", "kind_of_order_is_decided_in_this_method": true, "net_moment_μB_per_formula_unit": 0.0, "site_moments_μB": {"V": [1.39, -1.39], "Ni1": [0.03, -0.03]}, "list_of_orders": [{"order": "the ground state's order (spins opposed in all of the V–V pairs at 2.71 Å and 2/3 at 3.79 Å)", "energy_meV_per_magnetic_atom": -58}, {"order": "spins opposed in all of the V–V pairs at 2.71 Å and none at 3.79 Å", "energy_meV_per_magnetic_atom": -48}, {"order": "parallel spins (0.5 μB on Ni)", "energy_meV_per_magnetic_atom": -1.7}, {"order": "parallel spins (0.5 μB on V and 0.3 μB on Ni)", "energy_meV_per_magnetic_atom": 0}]}, "structure": {"cell": {"a": 6.964, "c": 2.734}, "sites": [["V", "3f", 0.3732, 0, 0], ["Ni", "1a", 0, 0, 0], ["Ni", "2d", "1/3", "2/3", 0.5], ["Ga", "3g", 0.709, 0, 0.5]], "relaxed_in": "r²SCAN", "starting_structure": "a calculated one from the Alexandria database"}, "ground_state": {"method": "r²SCAN", "program": "dft", "energy_above_hull_meV_per_atom": 61}, "notes_on_the_results": {"notes": ["By their coarse meshes of k-points, the list's energies can be several meV off.", "The crystal lies 61 meV per atom above another structure of this formula, one from Alexandria in space group P6_3/mmc.", "Spins are opposed in all of the V–V pairs at 2.73 Å and in 2/3 at 3.80 Å.", "This is the lowest state found from 12 collinear starts. The list's distances and energies, per V, are from rougher runs with fewer k-points, on the structure relaxed from parallel spins. With the two compared states relaxed and with the full k-points, this state lies 64 meV per V below the state that is the list's zero. The list leaves out further states, from +1.7 up.", "By our own fit to the orders' energies, the couplings compete. So a non-collinear order, which this search leaves out, is likely to be lower.", "In its magnetic order, a distortion shifts atoms by up to 0.02 Å, which is averaged out in the structure that is given."]}}